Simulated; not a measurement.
{"series": "Responses to fields and strains: GaN with 3n Mg on cation sites and n W on cation sites, in a cell of 48 formula units, stress-free", "what_changes": "the number n", "about": "These values are gathered from the members' own records, and the series may have further members that aren't given here. A pair of members is compared in the methods that have both. The methods disagree on it if two put it in opposite orders, each by more than any stated margin, and it's otherwise too close to tell if one is within that margin. Signs are counted likewise. A percentage is null where the mean size is within the margin. Agreement between methods doesn't show that they're right.", "quantities": [{"quantity": "the wurtzite phase's static permittivity along c", "methods_and_checks": ["DFT, for one domain at 0 K, from structures that the learned potential PET-MAD proposed. Each functional has its own relaxations. Against measurements, the static permittivity of stress-free cells in r²SCAN+rVV10 had errors of +0 to +1% (2 values) in GaN."], "members": [{"member": "n = 0 (Ga48N48)", "r²SCAN+rVV10": 10.54, "r²SCAN": 10.63, "PBEsol": 11.19, "LDA": 10.7, "HSE06": 10.28}, {"member": "n = 1 (Ga44Mg3WN48)", "r²SCAN+rVV10": 11.23, "r²SCAN": 11.35, "PBEsol": 12.01, "LDA": 11.52, "HSE06": 11.03}, {"member": "n = 2 (Ga40Mg6W2N48)", "r²SCAN+rVV10": 12.01, "r²SCAN": 12.15, "PBEsol": 12.9, "LDA": 12.41, "HSE06": 11.86}, {"member": "n = 4 (Ga32Mg12W4N48)", "note": "Its own record lists a doubt. In LDA the wurtzite phase's gap is under 0.6 eV, where a functional's error in the gap can weigh heavily on the responses.", "r²SCAN+rVV10": 12.42, "r²SCAN": 12.56, "PBEsol": 13.49, "LDA": 13.03, "HSE06": 12.24}, {"member": "n = 6 (Ga24Mg18W6N48)", "note": "No value in r²SCAN+rVV10. Its gap is under 0.3 eV, so no response was calculated. Its own record lists a doubt. In r²SCAN the wurtzite phase's gap is under 0.6 eV, where a functional's error in the gap can weigh heavily on the responses.", "r²SCAN": 15.43, "HSE06": 14.9}], "agreement": {"margin": 0.05, "all methods": {"on_each_member's_sign": {"agree": 5, "disagree": 0}, "on_each_pair's_order": {"agree": 10, "disagree": 0}}, "HSE06 against r²SCAN": {"on_each_member's_sign": {"agree": 5, "disagree": 0}, "on_each_pair's_order": {"agree": 10, "disagree": 0}, "mean_difference": -0.362, "mean_absolute_difference_as_percent_of_the_mean_size": 2.9, "mean_absolute_difference_in_changes_between_members_as_percent_of_their_mean_size": 4.7}, "r²SCAN+rVV10 against r²SCAN": {"on_each_member's_sign": {"agree": 4, "disagree": 0}, "on_each_pair's_order": {"agree": 6, "disagree": 0}, "mean_difference": -0.123, "mean_absolute_difference_as_percent_of_the_mean_size": 1.0, "mean_absolute_difference_in_changes_between_members_as_percent_of_their_mean_size": 2.6}, "PBEsol against r²SCAN": {"on_each_member's_sign": {"agree": 4, "disagree": 0}, "on_each_pair's_order": {"agree": 6, "disagree": 0}, "mean_difference": 0.725, "mean_absolute_difference_as_percent_of_the_mean_size": 6.2, "mean_absolute_difference_in_changes_between_members_as_percent_of_their_mean_size": 18.2}, "LDA against r²SCAN": {"on_each_member's_sign": {"agree": 4, "disagree": 0}, "on_each_pair's_order": {"agree": 6, "disagree": 0}, "mean_difference": 0.242, "mean_absolute_difference_as_percent_of_the_mean_size": 2.1, "mean_absolute_difference_in_changes_between_members_as_percent_of_their_mean_size": 19.6}}}, {"quantity": "the wurtzite phase's e33, in C/m²", "methods_and_checks": ["DFT, for one domain at 0 K, from structures that the learned potential PET-MAD proposed. Each functional has its own relaxations. This quantity wasn't checked against measurements in GaN."], "members": [{"member": "n = 0 (Ga48N48)", "r²SCAN+rVV10": 0.79, "r²SCAN": 0.73, "PBEsol": 0.75, "LDA": 0.81, "HSE06": 0.77}, {"member": "n = 1 (Ga44Mg3WN48)", "r²SCAN+rVV10": 0.86, "r²SCAN": 0.79, "PBEsol": 0.83, "LDA": 0.91, "HSE06": 0.8}, {"member": "n = 2 (Ga40Mg6W2N48)", "r²SCAN+rVV10": 0.97, "r²SCAN": 0.88, "PBEsol": 0.94, "LDA": 1.03, "HSE06": 0.89}, {"member": "n = 4 (Ga32Mg12W4N48)", "note": "Its own record lists a doubt. In LDA the wurtzite phase's gap is under 0.6 eV, where a functional's error in the gap can weigh heavily on the responses.", "r²SCAN+rVV10": 1.03, "r²SCAN": 0.93, "PBEsol": 1.01, "LDA": 1.12, "HSE06": 0.91}, {"member": "n = 6 (Ga24Mg18W6N48)", "note": "No value in r²SCAN+rVV10. Its gap is under 0.3 eV, so no response was calculated. Its own record lists a doubt. In r²SCAN the wurtzite phase's gap is under 0.6 eV, where a functional's error in the gap can weigh heavily on the responses.", "r²SCAN": 1.41, "HSE06": 1.43}], "agreement": {"margin": 0.015, "all methods": {"on_each_member's_sign": {"agree": 5, "disagree": 0}, "on_each_pair's_order": {"agree": 10, "disagree": 0}}, "HSE06 against r²SCAN": {"on_each_member's_sign": {"agree": 5, "disagree": 0}, "on_each_pair's_order": {"agree": 10, "disagree": 0}, "mean_difference": 0.012, "mean_absolute_difference_as_percent_of_the_mean_size": 2.1, "mean_absolute_difference_in_changes_between_members_as_percent_of_their_mean_size": 8.7}, "r²SCAN+rVV10 against r²SCAN": {"on_each_member's_sign": {"agree": 4, "disagree": 0}, "on_each_pair's_order": {"agree": 6, "disagree": 0}, "mean_difference": 0.08, "mean_absolute_difference_as_percent_of_the_mean_size": 9.6, "mean_absolute_difference_in_changes_between_members_as_percent_of_their_mean_size": 20.3}, "PBEsol against r²SCAN": {"on_each_member's_sign": {"agree": 4, "disagree": 0}, "on_each_pair's_order": {"agree": 6, "disagree": 0}, "mean_difference": 0.05, "mean_absolute_difference_as_percent_of_the_mean_size": 6.0, "mean_absolute_difference_in_changes_between_members_as_percent_of_their_mean_size": 29.0}, "LDA against r²SCAN": {"on_each_member's_sign": {"agree": 4, "disagree": 0}, "on_each_pair's_order": {"agree": 6, "disagree": 0}, "mean_difference": 0.135, "mean_absolute_difference_as_percent_of_the_mean_size": 16.2, "mean_absolute_difference_in_changes_between_members_as_percent_of_their_mean_size": 52.2}}}, {"quantity": "the wurtzite phase's d33 with its plane clamped, in pm/V", "methods_and_checks": ["DFT, for one domain at 0 K, from structures that the learned potential PET-MAD proposed. Each functional has its own relaxations. This quantity wasn't checked against measurements in GaN."], "members": [{"member": "n = 0 (Ga48N48)", "r²SCAN+rVV10": 1.96, "r²SCAN": 1.82, "PBEsol": 1.96, "LDA": 1.98, "HSE06": 1.92}, {"member": "n = 1 (Ga44Mg3WN48)", "r²SCAN+rVV10": 2.38, "r²SCAN": 2.18, "PBEsol": 2.42, "LDA": 2.48, "HSE06": 2.23}, {"member": "n = 2 (Ga40Mg6W2N48)", "r²SCAN+rVV10": 2.97, "r²SCAN": 2.73, "PBEsol": 3.08, "LDA": 3.15, "HSE06": 2.76}, {"member": "n = 4 (Ga32Mg12W4N48)", "note": "Its own record lists a doubt. In LDA the wurtzite phase's gap is under 0.6 eV, where a functional's error in the gap can weigh heavily on the responses.", "r²SCAN+rVV10": 3.76, "r²SCAN": 3.43, "PBEsol": 3.93, "LDA": 4.08, "HSE06": 3.34}, {"member": "n = 6 (Ga24Mg18W6N48)", "note": "No value in r²SCAN+rVV10. Its gap is under 0.3 eV, so no response was calculated. Its own record lists a doubt. In r²SCAN the wurtzite phase's gap is under 0.6 eV, where a functional's error in the gap can weigh heavily on the responses.", "r²SCAN": 7.81, "HSE06": 8.07}], "agreement": {"margin": 0.05, "all methods": {"on_each_member's_sign": {"agree": 5, "disagree": 0}, "on_each_pair's_order": {"agree": 10, "disagree": 0}}, "HSE06 against r²SCAN": {"on_each_member's_sign": {"agree": 5, "disagree": 0}, "on_each_pair's_order": {"agree": 10, "disagree": 0}, "mean_difference": 0.07, "mean_absolute_difference_as_percent_of_the_mean_size": 2.9, "mean_absolute_difference_in_changes_between_members_as_percent_of_their_mean_size": 5.8}, "r²SCAN+rVV10 against r²SCAN": {"on_each_member's_sign": {"agree": 4, "disagree": 0}, "on_each_pair's_order": {"agree": 6, "disagree": 0}, "mean_difference": 0.227, "mean_absolute_difference_as_percent_of_the_mean_size": 9.0, "mean_absolute_difference_in_changes_between_members_as_percent_of_their_mean_size": 11.3}, "PBEsol against r²SCAN": {"on_each_member's_sign": {"agree": 4, "disagree": 0}, "on_each_pair's_order": {"agree": 6, "disagree": 0}, "mean_difference": 0.307, "mean_absolute_difference_as_percent_of_the_mean_size": 12.1, "mean_absolute_difference_in_changes_between_members_as_percent_of_their_mean_size": 22.1}, "LDA against r²SCAN": {"on_each_member's_sign": {"agree": 4, "disagree": 0}, "on_each_pair's_order": {"agree": 6, "disagree": 0}, "mean_difference": 0.382, "mean_absolute_difference_as_percent_of_the_mean_size": 15.1, "mean_absolute_difference_in_changes_between_members_as_percent_of_their_mean_size": 29.6}}}, {"quantity": "the wurtzite phase's thickness coupling kt², in %", "methods_and_checks": ["DFT, for one domain at 0 K, from structures that the learned potential PET-MAD proposed. Each functional has its own relaxations. This quantity wasn't checked against measurements in GaN."], "members": [{"member": "n = 0 (Ga48N48)", "r²SCAN+rVV10": 1.6, "r²SCAN": 1.4, "PBEsol": 1.5, "LDA": 1.7, "HSE06": 1.6}, {"member": "n = 1 (Ga44Mg3WN48)", "r²SCAN+rVV10": 2.0, "r²SCAN": 1.7, "PBEsol": 1.8, "LDA": 2.2, "HSE06": 1.8}, {"member": "n = 2 (Ga40Mg6W2N48)", "r²SCAN+rVV10": 2.6, "r²SCAN": 2.2, "PBEsol": 2.5, "LDA": 2.9, "HSE06": 2.3}, {"member": "n = 4 (Ga32Mg12W4N48)", "note": "Its own record lists a doubt. In LDA the wurtzite phase's gap is under 0.6 eV, where a functional's error in the gap can weigh heavily on the responses.", "r²SCAN+rVV10": 3.4, "r²SCAN": 2.8, "PBEsol": 3.2, "LDA": 3.8, "HSE06": 2.7}, {"member": "n = 6 (Ga24Mg18W6N48)", "note": "No value in r²SCAN+rVV10. Its gap is under 0.3 eV, so no response was calculated. Its own record lists a doubt. In r²SCAN the wurtzite phase's gap is under 0.6 eV, where a functional's error in the gap can weigh heavily on the responses.", "r²SCAN": 7.5, "HSE06": 8.0}], "agreement": {"margin": 0.15, "all methods": {"on_each_member's_sign": {"agree": 5, "disagree": 0}, "on_each_pair's_order": {"agree": 10, "disagree": 0}}, "HSE06 against r²SCAN": {"on_each_member's_sign": {"agree": 5, "disagree": 0}, "on_each_pair's_order": {"agree": 10, "disagree": 0}, "mean_difference": 0.16, "mean_absolute_difference_as_percent_of_the_mean_size": 6.4, "mean_absolute_difference_in_changes_between_members_as_percent_of_their_mean_size": 9.8}, "r²SCAN+rVV10 against r²SCAN": {"on_each_member's_sign": {"agree": 4, "disagree": 0}, "on_each_pair's_order": {"agree": 6, "disagree": 0}, "mean_difference": 0.375, "mean_absolute_difference_as_percent_of_the_mean_size": 18.5, "mean_absolute_difference_in_changes_between_members_as_percent_of_their_mean_size": 27.7}, "PBEsol against r²SCAN": {"on_each_member's_sign": {"agree": 4, "disagree": 0}, "on_each_pair's_order": {"agree": 6, "disagree": 0}, "mean_difference": 0.225, "mean_absolute_difference_as_percent_of_the_mean_size": 11.1, "mean_absolute_difference_in_changes_between_members_as_percent_of_their_mean_size": 23.4}, "LDA against r²SCAN": {"on_each_member's_sign": {"agree": 4, "disagree": 0}, "on_each_pair's_order": {"agree": 6, "disagree": 0}, "mean_difference": 0.625, "mean_absolute_difference_as_percent_of_the_mean_size": 30.9, "mean_absolute_difference_in_changes_between_members_as_percent_of_their_mean_size": 48.9}}}, {"quantity": "the wurtzite phase's C33, in GPa", "methods_and_checks": ["DFT, for one domain at 0 K, from structures that the learned potential PET-MAD proposed. Each functional has its own relaxations. Against measurements, the stiffness of stress-free cells in r²SCAN+rVV10 had errors of −2 to +5% (5 values) in GaN."], "members": [{"member": "n = 0 (Ga48N48)", "r²SCAN+rVV10": 404.0, "r²SCAN": 399.0, "PBEsol": 382.0, "LDA": 409.0, "HSE06": 401.0}, {"member": "n = 1 (Ga44Mg3WN48)", "r²SCAN+rVV10": 364.0, "r²SCAN": 360.0, "PBEsol": 343.0, "LDA": 367.0, "HSE06": 361.0}, {"member": "n = 2 (Ga40Mg6W2N48)", "r²SCAN+rVV10": 326.0, "r²SCAN": 322.0, "PBEsol": 306.0, "LDA": 327.0, "HSE06": 323.0}, {"member": "n = 4 (Ga32Mg12W4N48)", "note": "Its own record lists a doubt. In LDA the wurtzite phase's gap is under 0.6 eV, where a functional's error in the gap can weigh heavily on the responses.", "r²SCAN+rVV10": 275.0, "r²SCAN": 272.0, "PBEsol": 257.0, "LDA": 274.0, "HSE06": 272.0}, {"member": "n = 6 (Ga24Mg18W6N48)", "note": "No value in r²SCAN+rVV10. Its gap is under 0.3 eV, so no response was calculated. Its own record lists a doubt. In r²SCAN the wurtzite phase's gap is under 0.6 eV, where a functional's error in the gap can weigh heavily on the responses.", "r²SCAN": 181.0, "HSE06": 177.0}], "agreement": {"margin": 1.5, "all methods": {"on_each_member's_sign": {"agree": 5, "disagree": 0}, "on_each_pair's_order": {"agree": 10, "disagree": 0}}, "HSE06 against r²SCAN": {"on_each_member's_sign": {"agree": 5, "disagree": 0}, "on_each_pair's_order": {"agree": 10, "disagree": 0}, "mean_difference": 0.0, "mean_absolute_difference_as_percent_of_the_mean_size": 0.5, "mean_absolute_difference_in_changes_between_members_as_percent_of_their_mean_size": 2.5}, "r²SCAN+rVV10 against r²SCAN": {"on_each_member's_sign": {"agree": 4, "disagree": 0}, "on_each_pair's_order": {"agree": 6, "disagree": 0}, "mean_difference": 4.0, "mean_absolute_difference_as_percent_of_the_mean_size": 1.2, "mean_absolute_difference_in_changes_between_members_as_percent_of_their_mean_size": 1.4}, "PBEsol against r²SCAN": {"on_each_member's_sign": {"agree": 4, "disagree": 0}, "on_each_pair's_order": {"agree": 6, "disagree": 0}, "mean_difference": -16.2, "mean_absolute_difference_as_percent_of_the_mean_size": 4.8, "mean_absolute_difference_in_changes_between_members_as_percent_of_their_mean_size": 1.7}, "LDA against r²SCAN": {"on_each_member's_sign": {"agree": 4, "disagree": 0}, "on_each_pair's_order": {"agree": 6, "disagree": 0}, "mean_difference": 6.0, "mean_absolute_difference_as_percent_of_the_mean_size": 1.8, "mean_absolute_difference_in_changes_between_members_as_percent_of_their_mean_size": 6.2}}}]}